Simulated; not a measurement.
{"formula": "HgSe", "space_group": "F-43m", "property": "relaxed structure and ground state", "method": {"name": "vdW-DF2", "program": "VASP 6.6.1", "in_general": "The crystal is relaxed with density functional theory in VASP, a plane-wave PAW code, using vdW-DF2, a nonlocal van der Waals functional, with spin. DFT starts from a learned potential's guess (PET-MAD or PET-OMat) where that lies near the starting structure, and from the starting structure too where the guess goes far. A few collinear magnetic orders are tried wherever a moment survives, and the relaxation keeps the starting symmetry unless such an order lowers it. All this is at 0 K, for perfectly ordered crystals, without zero-point energy, spin–orbit coupling or a Hubbard U. VASP gives the energies, forces and stresses, and our own optimiser moves the atoms and the cell, with the stress corrected for the finite cutoff."}, "values": {"volume_Å3_per_atom": 34.09, "density_g_per_cm3": 6.81, "formation_energy_eV_per_atom": -0.002, "band_gap_eV": 0.0, "magnetic_order": "none"}, "structure": {"cell": {"a": 6.485}, "sites": [["Hg", "4a", 0, 0, 0], ["Se", "4c", 0.25, 0.25, 0.25]], "relaxed_in": "vdW-DF2", "starting_structure": "a measured one from the Crystallography Open Database", "before_relaxation": {"space_group": "F-43m", "cell": {"a": 6.072}, "sites": [["Hg", "4a", 0, 0, 0], ["Se", "4c", 0.25, 0.25, 0.25]]}}, "measured": ["Measured at an unlisted temperature: a = 6.084 Å (Earley, American Mineralogist 35, 337, 1950; COD 9000047). The relaxed volume is 21.1% larger.", "The calculation began from the structure of COD 1538962 (Inorganic Materials (USSR) 25, 198, 1989)."], "notes_on_the_results": {"notes": ["Relaxed HgSe: space group F-43m, 2 atoms in the primitive cell, 34.09 Å³ per atom, 6.81 g/cm³", "Neighbours: Hg has 4 Se at 2.81 Å [HgSe₄ tetrahedron]. Se has 4 Hg at 2.81 Å.", "DFT ends in this structure both from the starting structure and from a learned potential's guess.", "Formation energy: −0.002 eV per atom, from fcc Hg (space group Fm-3m, not its usual form) and trigonal Se (space group P3_121).", "Magnetism: no moments. No lower state came from starting with parallel spins.", "Band gap (vdW-DF2): none, or under 0.05 eV, as the valence and conduction bands touch or nearly do. The density of states at the Fermi level, averaged over about 0.1 eV, is 0.03 per eV per atom."]}, "run_times": {"this_calculation": ["VASP, vdW-DF2 single point, 4 runs (2 atoms, light settings): from 10 s (4×4×4 k-mesh, spin-polarised) to 34 s (9×9×9 k-mesh, spin-polarised) on 16 vCPUs (AMD EPYC), summing to 69 s.", "The learned potential PET-OMat, finite-difference Hessian to precondition DFT's relaxation, 4 runs (2 atoms): 7 to 10 s each on 4 vCPUs (AMD EPYC), summing to 35 s.", "VASP, vdW-DF2 relaxation, 4 runs (2 atoms): from 40 s (7×7×7 k-mesh, 3 steps) to 73 s (7×7×7 k-mesh, 5 steps) on 16 vCPUs, summing to 3.8 min.", "VASP, vdW-DF2 single point with band energies (2 atoms, 9×9×9 k-mesh, bands at 256 k-points): 44 s on 16 vCPUs (AMD EPYC).", "Together these used 94 vCPU-minutes."]}}